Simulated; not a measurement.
{"formula": "Ba8RhPtAu2", "space_group": "P2/m", "property": "electric field gradients and quadrupole couplings", "method": {"name": "r²SCAN", "program": "dft", "known_error": "These runs use's own PAW data, which differ from the ground state's."}, "notes": ["The gradients are for atoms at rest. Vzz is the tensor's principal value of largest size. A coupling is the size of eQVzz/h, for the isotope's tabulated quadrupole moment Q (Stone, IAEA, INDC(NDS)-0833, 2021). A site's number counts its element's sites in the structure's order.", "Spin–orbit coupling is left out, which can move the gradients at and beside Pt and Au. In our tests it moved some heavy elements' by next to nothing, and Bi's in Bi₂Se₃ by over half.", "At Ba1, Ba2, Ba3, Rh and Pt, a coarser mesh of k-points may change the gradient by up to a quarter, or by 0.04 × 10²¹ V/m² where it is small.", "We haven't compared a gradient at Pt with measurement, so the known error doesn't cover it."], "caution": "Some of these results are doubtful; see the notes after them.", "values": {"sites": {"Ba1": {"Vzz_1e21_V_per_m2": -3.79, "asymmetry": 0.98, "isotope": "137Ba", "quadrupole_coupling_size_MHz": 21.6, "highest_NQR_line_MHz": 12.4}, "Ba2": {"Vzz_1e21_V_per_m2": -4.7, "asymmetry": 0.85, "isotope": "137Ba", "quadrupole_coupling_size_MHz": 26.8, "highest_NQR_line_MHz": 14.9}, "Ba3": {"Vzz_1e21_V_per_m2": 5.58, "asymmetry": 0.17, "isotope": "137Ba", "quadrupole_coupling_size_MHz": 31.9, "highest_NQR_line_MHz": 16.0}, "Rh": {"Vzz_1e21_V_per_m2": -2.8, "asymmetry": 0.23}, "Pt": {"Vzz_1e21_V_per_m2": -8.4, "asymmetry": 0.55}, "Au": {"Vzz_1e21_V_per_m2": 7.63, "asymmetry": 0.47, "Vzz_axis": "along b", "isotope": "197Au", "quadrupole_coupling_size_MHz": 101, "highest_NQR_line_MHz": 52.3}}}, "structure": {"cell": {"a": 7.583, "b": 9.415, "c": 7.659, "beta": 90.56}, "sites": [["Ba", "2m", 0.2714, 0, 0.2973], ["Ba", "2n", 0.2789, 0.5, 0.3038], ["Ba", "4o", 0.2031, 0.2449, 0.8201], ["Rh", "1a", 0, 0, 0], ["Pt", "1b", 0, 0.5, 0], ["Au", "2l", 0.5, 0.2479, 0.5]], "relaxed_in": "r²SCAN", "starting_structure": "a calculated one from the Alexandria database"}, "ground_state": {"method": "r²SCAN", "program": "dft", "energy_above_hull_meV_per_atom": 0, "magnetic_order": "none"}, "notes_on_the_results": {"notes": ["By Löwdin's projections in the DFT code, Au's d orbitals hold 9.71 electrons, and dxy + dx²−y² − (dxz + dyz)/2 − dz² is 0.00, with z along the axis of Vzz. These counts move charge from anions to cations, so they compare only between sites with like neighbours, and to about 0.03 electron. A positive imbalance makes Vzz more positive, but uneven p orbitals, which aren't counted, often outweigh it.", "The gradient at Pt is what is left of large parts that cancel.", "The gradient at Au is less sure than the known error says. Those of linear gold(I) were 11 to 38% too small, and those of square-planar gold(III) up to 1.9 mm/s off, most of all where the measured one is near zero.", "Where the asymmetry is near 1, Vzz's sign and axis say little."]}, "run_times": {"this_property": ["r²SCAN single point with electric field gradients (12 atoms, 360 k-points): 2.2 min on 4 vCPUs (Intel Xeon).", "r²SCAN single point with electric field gradients on a coarser k-mesh as a check (12 atoms, 160 k-points): 2.2 min on 4 vCPUs (Intel Xeon).", "r²SCAN single point (12 atoms, 160 k-points): 26 s on 16 vCPUs (AMD EPYC).", "Together these used 25 vCPU-minutes."]}}